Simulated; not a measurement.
{"formula": "C12H10Cl2N2S2", "space_group": "Cc", "property": "effective masses", "method": {"name": "r²SCAN+rVV10 without spin–orbit coupling or phonons, as the bare bands' conductivity masses, averaged over each edge's carriers at 300 K", "program": "The DFT code and BoltzTraP2 26.3.1"}, "notes": ["A carrier's mass is the harmonic mean over directions.", "The distance to the next band is the least at one k-point, among the states within 0.1 eV of the edge.", "A density-of-states mass gives the effective density of states at 300 K, and can lie under the conductivity mass where a band isn't parabolic.", "Values are capped at 50 mₑ. A heavier mass is only rough, and the interpolation's noise can make it far too light.", "Coordinates of k are in the reciprocal axes of the conventional cell.", "The remaining notes are on the crystal's structure and ground state.", "In a crystal of molecules, the gap in r²SCAN+rVV10 was typically 35 to 45% narrower than by G₀W₀ in our tests."], "values": {"electron_mass_mₑ": 13, "electron_masses_by_direction_mₑ": {"along b": 11, "at 30° from [101]": 12, "at 6° from [10−1]": 20}, "electron_density_of_states_mass_mₑ": 11, "effective_density_of_conduction_states_at_300_K_per_cm3": 9.4e+20, "conduction_bottom_at": "near k = (0.33, 1, −0.46)", "distance_to_the_next_conduction_band_eV": 0.0, "hole_mass_mₑ": 6.6, "hole_masses_by_direction_mₑ": {"at 10° from a": 3.4, "at 10° from the normal to the ab plane": 7.0, "along b": "over 50"}, "hole_density_of_states_mass_mₑ": 7.1, "effective_density_of_valence_states_at_300_K_per_cm3": 4.8e+20, "valence_top_at": "zone-boundary point k = (0, 1, 0)", "distance_to_the_next_valence_band_eV": 0.0}, "structure": {"cell": {"a": 6.635, "b": 14.698, "c": 13.085, "beta": 96.59}, "sites": [["C", "4a", 0, -0.0073, 0], ["C", "4a", 0.028, 0.3615, 0.299], ["C", "4a", 0.0746, 0.4538, 0.2871], ["C", "4a", 0.1029, 0.1503, 0.0112], ["C", "4a", 0.1636, 0.2951, 0.276], ["C", "4a", 0.2018, 0.0325, 0.534], ["C", "4a", 0.2569, 0.4768, 0.2483], ["C", "4a", 0.306, 0.1267, 0.0424], ["C", "4a", 0.3504, 0.317, 0.242], ["C", "4a", 0.3492, 0.0335, 0.0537], ["C", "4a", 0.3914, 0.4095, 0.2282], ["C", "4a", 0.4534, 0.4141, 0.49], ["H", "4a", 0.2408, 0.1039, 0.543], ["H", "4a", 0.2115, 0.4473, 0.9499], ["H", "4a", 0.2934, 0.4521, 0.737], ["H", "4a", 0.3139, -0.0017, 0.8374], ["H", "4a", 0.2992, 0.3927, 0.4661], ["H", "4a", 0.3834, 0.3627, 0.9903], ["H", "4a", 0.3856, 0.158, 0.8257], ["H", "4a", 0.4573, 0.0834, 0.2879], ["H", "4a", 0.5043, 0.0132, 0.0786], ["H", "4a", 0.5339, 0.4278, 0.2005], ["N", "4a", 0.3539, 0.4295, 0.9779], ["N", "4a", 0.4513, 0.0202, 0.3187], ["S", "4a", 0.0352, 0.2644, 0.7215], ["S", "4a", 0.5015, 0.207, 0.0635], ["Cl", "4a", 0.0307, 0.2637, 0.998], ["Cl", "4a", 0.0937, 0.1828, 0.2921]], "relaxed_in": "r²SCAN+rVV10", "starting_structure": "a measured one from the Crystallography Open Database"}, "ground_state": {"method": "r²SCAN+rVV10", "program": "dft", "energy_above_hull_meV_per_atom": 269, "magnetic_order": "none"}, "notes_on_the_results": {"notes": ["Holes, whose edge lies at the zone-boundary point k = (0, 1, 0): 3.37 mₑ at 10° from a, 6.96 at 10° from the normal to the ab plane and 90 along b, with a harmonic mean of 6.65. Their density-of-states mass, with all bands and valleys, is 7.10 mₑ. At the edge's own wavevector, the next band lies 0.08 eV lower. Among the states within 0.1 eV of the edge, that vertical distance falls to zero.", "The remaining notes are on the crystal's structure and ground state.", "Its volume ends 5% smaller than in the measured structure from which it began. The calculation leaves out thermal and zero-point expansion."], "on_the_method": {"known_error": "We have no test on crystals of molecules or on bands as narrow as its electrons' and holes', whose masses depend strongly on the functional, and whose real carriers often hop as small polarons."}}, "run_times": {"this_property": ["r²SCAN+rVV10 single point with band energies, 6 runs (56 atoms, 16 k-points): from 17 s (bands at 1 k-point) to 3.5 min (bands at 320 k-points) on 16 vCPUs (Intel Xeon), summing to 9.3 min.", "BoltzTraP2, band interpolation and Boltzmann transport (56 atoms, 5 bands, 261 irreducible k-points): 3 s on 4 vCPUs (Intel Xeon).", "Together these used 2.5 vCPU-hours."]}}